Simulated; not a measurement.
{"formula": "Na2AuSb", "space_group": "Cmcm", "property": "point defect", "of": {"defect": "Ca on Na's site"}, "method": {"name": "r²SCAN+rVV10 supercell at one k-point, searched from several starting structures in PBEsol, corrected for its size, and set against HSE06's band edges", "program": "VASP 6.6.1, with our DFT code for the band edges and the permittivity, and pydefect 0.10.1 for the correction"}, "notes": ["Charges from +1 to −1 were calculated, in a supercell of 48 atoms whose images lie 10.9 Å apart. There, at one mean-value k-point, away from Γ, VASP relaxed ten defect structures with PBEsol, and then, with r²SCAN+rVV10, the best at each charge that the defect held. A relaxation stops, often at its first step in the second functional, once it is predicted to gain under 4 meV more in the first or 8 meV in the second, and that gain is counted. One that runs out of steps may have up to 50 meV left. The size correction (after Kumagai and Oba) uses a static permittivity of 11 to 29 by axis.", "Only the nearest neighbours are listed, so longer bonds may be left out.", "The remaining notes are on the crystal's structure and ground state.", "Without spin–orbit coupling, a narrow gap in r²SCAN+rVV10 of a compound of Sb, Te, Hg or Tl can be too wide as well as too narrow.", "With spin–orbit coupling a gap in r²SCAN+rVV10 is usually too narrow, so it needn't be nearer the real one than the gap without."], "caution": "Some of these results are doubtful; see the notes after them.", "values": {"host_band_gap_eV": 0.67, "stable_charges": [1, 0], "further_charges_may_be_stable": true, "transition_levels": [{"charges": "+1/0", "above_valence_band_eV": 0.66, "below_conduction_band_eV": 0.01, "kind": "shallow donor"}], "formation_energy_with_fermi_level_at_valence_band_top_eV": {"+1": -0.25, "0": 0.4}, "formation_energy_with_fermi_level_in_mid_gap_eV": 0.08, "growth_for_these_energies": {"favours_the_defect": "most", "chemical_potentials_from_elements_at_0_K_eV": {"Ca": -1.64, "Na": -0.47}, "in_equilibrium_with": ["solid NaAu₂ from the Materials Project", "solid Na₃Sb from the Materials Project", "solid CaAuSb from OQMD"]}}, "structure": {"cell": {"a": 9.181, "b": 7.519, "c": 5.82}, "sites": [["Na", "8g", 0.1784, 0.3365, 0.25], ["Au", "4a", 0, 0, 0], ["Sb", "4c", 0, 0.7019, 0.25]], "relaxed_in": "r²SCAN+rVV10", "starting_structure": "a measured one from the Crystallography Open Database"}, "ground_state": {"method": "r²SCAN+rVV10", "program": "our DFT code", "energy_above_hull_meV_per_atom": 0, "magnetic_order": "none"}, "notes_on_the_results": {"notes": ["Aligned by the mean electrostatic potential, HSE06's valence-band top lies 0.19 eV below r²SCAN+rVV10's, and its conduction-band bottom 0.02 eV below r²SCAN+rVV10's, whose gap is 0.49 eV with the supercell's settings. These values leave out spin–orbit coupling, which narrows the ground state's gap by 0.15 eV. Unless it is said below, a deep level stays put while those edges move, so its depth changes by that edge's shift.", "The level (+1/0) is shallow: no deeper state of its electron was found by a search that began in PBEsol, and a hydrogen-like model with a calculated band mass of 0.25 free-electron masses binds it by under 0.01 eV.", "At a charge of +1, it has 4 Sb at 3.12 to 3.30 Å, 4 Au at 3.28 to 3.41 Å and 3 Na at 3.39 to 3.57 Å, where Na had 4 Sb at 3.12 to 3.35 Å, 3 Na at 3.28 to 3.45 Å and 4 Au at 3.35 to 3.51 Å.", "At a charge of −1 the extra electrons spread widely from each of the search's usual starting structures that settled in PBEsol, whose conduction band lies too low. So four distorted starting structures were relaxed again at a k-point where that band lies 0.23 eV higher. None gave a settled structure with those electrons localised in the gap. A DX centre isn't ruled out.", "These further numbers aren't settled. A state at a charge of 0 isn't counted, since some of the charge is in a band. If it is counted, then by r²SCAN+rVV10's own states, at +1 and 0, (+1/0) lies 0.65 eV inside the conduction band. A carrier in a wide orbital is counted from its band edge there, and moves with it from r²SCAN to HSE06. The energy of so spread an electron depends on the cell. At its one k-point, the perfect crystal's lowest empty level lies 0.86 eV above the conduction-band bottom.", "With the Fermi level less than 0.25 eV above the valence-band top its energy is below zero, so it would form until it had pushed the Fermi level back."], "on_the_method": {"known_error": "Twenty donors' levels were 0.15 eV from measured ones on average, but the seven deeper than 0.1 eV were 0.4 off and the worst 1.4; formation energies were 0.5 eV off for Schottky and Frenkel pairs, nearly all in halides, and a like calculation of neutral oxygen vacancies was 0.8 eV off."}}, "run_times": {"this_property": ["Our DFT code, r²SCAN single point, 2 runs (8 atoms): 9 s (48 k-points) and 17 s (192 k-points) on 4 vCPUs (Intel Xeon).", "Our DFT code, r²SCAN single point with band energies, 2 runs (8 atoms, 120 k-points): 19 s (bands at 64 k-points) and 23 s (bands at 118 k-points) on 4 vCPUs (AMD EPYC).", "Our DFT code, HSE06 single point with band energies (8 atoms, 105 k-points, bands at 7 k-points): 1.9 min on 16 vCPUs (AMD EPYC).", "Our DFT code, r²SCAN single point with band energies (8 atoms, 108 k-points, bands at 4 k-points): 11 s on 4 vCPUs (AMD EPYC).", "Our DFT code, r²SCAN DFPT Γ-point phonons, permittivity and Born charges with their ground state (8 atoms, 192 k-points, 1,200-point k-mesh for the density and further k-points of its own for the field's response): 1.8 min on 16 vCPUs (AMD EPYC).", "pydefect, finite-size charge corrections, 9 runs: 2 to 4 s each on 4 vCPUs (Intel Xeon), summing to 29 s.", "Its runs, timed or not, include those on the perfect crystal, and any on an element, but not those behind its hull of competing phases."]}}